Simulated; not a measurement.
{"formula": "Zr3Ni3Ga8", "space_group": "C2/m", "property": "relaxed structure and formation energy", "method": {"name": "r²SCAN", "program": "dft", "known_error": "On alloys and other crystals with few anions or none in our tests, it missed measured formation enthalpies by 0.05 eV per atom and volumes by 1.5% on average. Its competing phases and elements may have used any of our builds. Put on one zero, their energies agreed within 0.13 meV per atom in nine of ten, but about one magnetic run in fifty ended in another state."}, "notes": ["A learned potential took the relaxation's first steps, and DFT finished it. No distortion of lower symmetry was looked for, except any that an order of spins or orbitals brings, so the crystal may be unstable against one.", "The hull is built from a list of measured and predicted phases of these elements, in the same method. Most of those were relaxed by a learned potential and then loosely by DFT, which in a few left the potential's cell as it was.", "In our tests the cohesive energies of 22 transition metals missed by 0.4 eV per atom on average, and a compound carries its elements' errors in proportion.", "The states at the Fermi level are averaged over about 0.1 eV.", "A label such as Zr1 counts that element's sites, in the structure's order.", "The formation energy is relative to ω-Zr (lower in r²SCAN than its usual form), ferromagnetic fcc Ni and α-Ga.", "Our list of phases has no other structure of this formula, so none was compared."], "structure": {"cell": {"a": 14.861, "b": 4.048, "c": 9.016, "beta": 126.9}, "sites": [["Zr", "2a", 0, 0, 0], ["Zr", "4i", 0.2941, 0, 0.3065], ["Ni", "2c", 0, 0, 0.5], ["Ni", "4i", 0.3498, 0, 0.7035], ["Ga", "4i", 0.1417, 0, 0.8501], ["Ga", "4i", 0.15, 0, 0.4303], ["Ga", "4i", 0.3499, 0, 0.9601], ["Ga", "4i", 0.5004, 0, 0.325]], "relaxed_in": "r²SCAN", "before_relaxation": {"source": "a calculated one from the Alexandria database", "space_group": "C2/m", "cell": {"a": 14.972, "b": 4.108, "c": 9.135, "beta": 127.24}, "sites": [["Zr", "2a", 0, 0, 0], ["Zr", "4i", 0.2932, 0, 0.3067], ["Ni", "2c", 0, 0, 0.5], ["Ni", "4i", 0.3494, 0, 0.7005], ["Ga", "4i", 0.1436, 0, 0.853], ["Ga", "4i", 0.1481, 0, 0.4286], ["Ga", "4i", 0.3521, 0, 0.9594], ["Ga", "4i", 0.4991, 0, 0.3265]]}}, "values": {"formation_energy_eV_per_atom": -0.497, "energy_above_hull_meV_per_atom": 93, "cohesive_energy_eV_per_atom": 4.34, "band_gap_eV": 0.0, "states_at_fermi_level_per_eV_per_atom": 0.59, "unenhanced_sommerfeld_coefficient_mJ_per_K2_per_mol_of_atoms": 1.4, "density_g_per_cm3": 7.71, "volume_Å3_per_atom": 15.49, "magnetic_order": "none", "dimensions_of_bonding": 3, "is_polar": false, "nearest_neighbours_Å": {"Ni–Ga": 2.31, "Zr–Ga": 2.84}, "neighbours": {"Zr1": "8 Ga (4 at 2.87, 2 at 3.10 and 2 at 3.11 Å), 4 Ni at 3.01 Å and 2 Zr at 3.50 Å", "Zr2": "10 Ga at 2.84 to 3.30 Å, 5 Ni (2 at 2.91, 1 at 3.15 and 2 at 3.18 Å) and 1 Zr at 3.50 Å", "Ni1": "8 Ga (2 at 2.53, 4 at 2.57 and 2 at 2.66 Å) and 4 Zr at 3.18 Å", "Ni2": "5 Ga at 2.31 to 2.47 Å and 5 Zr (2 at 2.91, 2 at 3.01 and 1 at 3.15 Å)", "Ga1": "1 Ni at 2.53 Å, 5 Ga (2 at 2.60, 1 at 2.62 and 2 at 2.65 Å) and 4 Zr (2 at 2.94, 1 at 3.11 and 1 at 3.30 Å)", "Ga2": "4 Ni (2 at 2.36, 1 at 2.47 and 1 at 2.66 Å), 2 Ga at 2.72 Å and 4 Zr (2 at 2.84, 1 at 2.95 and 1 at 3.10 Å)", "Ga3": "1 Ni at 2.31 Å, 4 Ga (2 at 2.60, 1 at 2.62 and 1 at 2.64 Å) and 4 Zr (2 at 2.87 and 2 at 2.88 Å)", "Ga4": "3 Ni (1 at 2.39 and 2 at 2.57 Å), 5 Ga (1 at 2.64, 2 at 2.65 and 2 at 2.72 Å) and 2 Zr at 2.86 and 2.97 Å"}, "shortest_distances_of_other_pairs_Å": {"Ni–Ni": 3.65}, "lowest_mixture_of_other_formulas": [{"formula": "ZrNiGa2", "space_group": "Cmcm", "share_of_atoms": 0.476, "formation_energy_eV_per_atom": -0.641, "structure_is_from": "Alexandria"}, {"formula": "ZrGa2", "space_group": "Imma", "share_of_atoms": 0.286, "formation_energy_eV_per_atom": -0.642, "structure_is_from": "our own calculations"}, {"formula": "Ni2Ga3", "space_group": "P-3m1", "share_of_atoms": 0.238, "formation_energy_eV_per_atom": -0.426, "structure_is_from": "the Materials Project"}], "energy_above_that_mixture_meV_per_atom": 93}, "notes_on_the_results": {"notes": ["The ZrGa₂ in the mixture lies 26 meV per atom below a measured form, which is in space group Cmmm (COD 1522709).", "No lower state came from starting with parallel or opposed spins. The relaxation ended with a net 0.18 μB in its cell of 14 atoms, which counts as only a trace, so the final run had no spin."]}, "run_times": {"relaxation_and_ground_state": ["The learned potential PET-OMat, first guess at the structure, which DFT may not use (14 atoms): 9 s on 4 vCPUs (AMD EPYC).", "r²SCAN single point, 3 runs (14 atoms): from 23 s (160 k-points, light settings) to 51 s (48 k-points, spin-polarised) on 4 vCPUs (Intel Xeon), summing to 2.0 min.", "r²SCAN single point, 8 runs: from 19 s (14 atoms, 160 k-points, spin-polarised, light settings) to 72 s (28 atoms, 96 k-points, spin-polarised, light settings) on 16 vCPUs, summing to 5.0 min.", "r²SCAN relaxation, 2 runs (14 atoms, 160 k-points, spin-polarised, 5 steps): 74 to 88 s each on 16 vCPUs (Intel Xeon).", "r²SCAN single point with band energies (14 atoms, 240 k-points, bands at 315 k-points): 40 s on 16 vCPUs (Intel Xeon).", "Together these used 2.4 vCPU-hours."]}}